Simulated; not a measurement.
{"formula": "PaBr5", "space_group": "P2_1/c", "property": "electric field gradients and quadrupole couplings", "method": {"name": "r²SCAN+rVV10", "program": "dft", "known_error": "In our tests on 74 crystals, 83 quadrupole couplings of various elements lay typically 10% from the measured ones, and within 25% four times in five, though small ones can be far off."}, "notes": ["The gradients are for atoms at rest. Vzz is the tensor's principal value of largest size. A coupling is the size of eQVzz/h, for the isotope's tabulated quadrupole moment Q (Stone, IAEA, INDC(NDS)-0833, 2021). A site's number counts its element's sites in the structure's order. The gradients are calculated with harder PAW data than usual, which can change the gradients at elements other than Pa by about a tenth.", "Spin–orbit coupling is left out, which can move the gradients at and beside Pa. In our tests it moved some heavy elements' by next to nothing, and Bi's in Bi₂Se₃ by over half.", "The remaining notes are on the crystal's structure and ground state.", "Few compounds of Pa have been made, so a missing competing phase is likelier than usual.", "Where empty 5f levels set the gap, that in r²SCAN+rVV10 can be far narrower than a hybrid functional's, and we haven't tested it against measurement.", "With spin–orbit coupling a gap in r²SCAN+rVV10 is usually too narrow, so it needn't be nearer the real one than the gap without."], "caution": "Some of these results are doubtful; see the notes after them.", "structure": {"cell": {"a": 8.52, "b": 11.209, "c": 12.146, "beta": 133.34}, "sites": [["Pa", "4e", 0.2208, 0.1387, 0.1667], ["Br", "4e", 0, 0.6265, 0.2529], ["Br", "4e", 0.186, 0.6178, 0.6427], ["Br", "4e", 0.1933, 0.1262, 0.6457], ["Br", "4e", 0.4092, 0.1251, 0.0616], ["Br", "4e", 0.4035, 0.6252, 0.0502]], "relaxed_in": "r²SCAN+rVV10", "starting_structure": "a calculated one from the Materials Project"}, "values": {"sites": {"Pa": {"Vzz_1e21_V_per_m2": -18.8, "asymmetry": 0.27, "Vzz_axis": "towards a neighbouring Br"}, "Br1": {"Vzz_1e21_V_per_m2": 7.09, "asymmetry": 0.02, "isotope": "79Br", "quadrupole_coupling_size_MHz": 53.0, "highest_NQR_line_MHz": 26.5}, "Br2": {"Vzz_1e21_V_per_m2": -15.7, "asymmetry": 0.33, "isotope": "79Br", "quadrupole_coupling_size_MHz": 117, "highest_NQR_line_MHz": 59.6}, "Br3": {"Vzz_1e21_V_per_m2": 5.61, "asymmetry": 0.86, "isotope": "79Br", "quadrupole_coupling_size_MHz": 41.9, "highest_NQR_line_MHz": 23.4}, "Br4": {"Vzz_1e21_V_per_m2": 6.99, "asymmetry": 0.1, "isotope": "79Br", "quadrupole_coupling_size_MHz": 52.2, "highest_NQR_line_MHz": 26.1}, "Br5": {"Vzz_1e21_V_per_m2": 5.88, "asymmetry": 0.83, "isotope": "79Br", "quadrupole_coupling_size_MHz": 43.9, "highest_NQR_line_MHz": 24.3}}}, "ground_state": {"method": "r²SCAN+rVV10", "program": "dft", "energy_above_hull_meV_per_atom": 0, "magnetic_order": "none"}, "notes_on_the_results": {"notes": ["Where the asymmetry is near 1, Vzz's sign and axis say little."]}, "run_times": {"this_property": ["r²SCAN+rVV10 single point with electric field gradients (24 atoms, 54 k-points, 800 eV cutoff): 2.8 min on 16 vCPUs (AMD EPYC)."]}}